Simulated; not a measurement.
{"formula": "CsRb2CaF5", "space_group": "Immm", "property": "spin–orbit splittings at the band edges", "method": {"name": "r²SCAN with spin–orbit coupling", "program": "dft", "known_error": "In our tests on 11 semiconductors with no atom heavier than tellurium, r²SCAN's split-off energies were typically 5% under the measured ones (in Carrier and Wei, arXiv:cond-mat/0403409), while its gaps are usually too narrow, and its spin splittings have had only one test against measurement (Sakano et al., arXiv:1205.3005)."}, "notes": ["The bands, and so the gap, were made self-consistent with spin–orbit coupling, with no atom moved.", "The crystal has an inversion, which with time reversal keeps every level twofold, so no band's spins are split.", "The remaining notes are on the crystal's structure and ground state.", "The gap of a halide in r²SCAN is typically 25 to 35% too narrow, by our tests."], "structure": {"cell": {"a": 4.401, "b": 6.581, "c": 13.166}, "sites": [["Cs", "2a", 0, 0, 0], ["Rb", "4j", 0.5, 0, 0.2844], ["Ca", "2c", 0.5, 0.5, 0], ["F", "2d", 0.5, 0, 0.5], ["F", "8l", 0, 0.2341, 0.3751]], "relaxed_in": "r²SCAN", "starting_structure": "a calculated one from the Alexandria database"}, "values": {"r²SCAN_gap_without_the_coupling_eV": 6.5, "r²SCAN_gap_with_the_coupling_eV": 6.49, "valence_top_at": "Γ", "conduction_bottom_at": "Γ", "valence_spin_splitting_meV": 0, "valence_spin_splitting_coefficient_α_eV_Å": 0, "conduction_spin_splitting_meV": 0, "conduction_spin_splitting_coefficient_α_eV_Å": 0}, "ground_state": {"method": "r²SCAN", "program": "dft", "energy_above_hull_meV_per_atom": 16, "magnetic_order": "none"}, "notes_on_the_results": {"notes": ["Without the coupling, neither edge is a threefold level that lies clear of the other bands, so no split-off energy is given."]}, "run_times": {"this_property": ["r²SCAN+SOC single point with band energies (9 atoms, 48 k-points, with a search for the band edges over many further k-points): 6 s on 16 vCPUs (AMD EPYC)."]}}